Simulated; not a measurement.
{"formula": "TiPd", "space_group": "Pmma", "property": "core-level shift in X-ray photoemission", "of": {"line": "Pd 3d", "reference": "palladium, in space group 225"}, "method": {"name": "r²SCAN without spin–orbit coupling, with a core electron lifted to the Fermi level on one atom in a supercell of 48 atoms, and the valence electrons relaxed (ΔSCF). Our own script subtracts the reference crystal's result", "program": "VASP 6.6.1", "known_error": "Our only tests on magnets were ten lines of Fe, Co, Ni, NiO, Co₃Sn₂S₂, CuBi₂O₄ and VN (to which r²SCAN gives moments), of which divalent Cu's lay 1.5 eV below the measured one, and the others from 0.7 below to 0.4 above, while in ionic oxides without moments most lines were about 1 eV too high."}, "notes": ["A positive shift is a higher binding energy than the reference's. The initial-state part is from the level's depth in the ground state, and the screening part is positive where the hole is screened less well than in the reference. Satellites, vibrations and surfaces are left out.", "The level's depth is from the crystal's own cell, and the screening part from two runs of the supercell with the same settings, with the hole and without. There the hole's atom is a species of its own, and the others may have softer PAW files.", "The reference was calculated at its measured structure.", "The remaining notes are on the crystal's structure and ground state.", "A real form can lie above another if it is made at high pressure or temperature. DFT can also misrank two forms, as r²SCAN puts rutile above anatase, and hcp Co above bcc.", "r²SCAN can give a metal moments that are too large, or that the real one lacks, and can choose the wrong order."], "caution": "The crystal's structure or ground state is in some doubt; see the notes after the results.", "values": {"binding_energy_from_the_fermi_level_eV": 336.74, "binding_energy_shift_eV": 1.66, "initial_state_part_eV": 1.19, "screening_part_eV": 0.47, "counted_from": "the Fermi level", "reference_counted_from": "the Fermi level"}, "structure": {"cell": {"a": 4.504, "b": 2.84, "c": 4.856}, "sites": [["Ti", "2e", 0.25, 0, 0.1931], ["Pd", "2f", 0.25, 0.5, 0.6824]], "relaxed_in": "r²SCAN", "starting_structure": "a calculated one from the Materials Project"}, "ground_state": {"method": "r²SCAN", "program": "our DFT code", "energy_above_hull_meV_per_atom": 6, "magnetic_order": "antiferromagnetic", "kind_of_order_is_decided_in_this_method": false}, "notes_on_the_results": {"notes": ["The spins were started in the crystal's antiferromagnetic order. The reference, palladium, is calculated with no moments allowed, so any shift includes what the moments themselves do.", "The remaining notes are on the crystal's structure and ground state.", "The crystal lies 6 meV per atom above another structure of this formula, one built by analogy in space group P31m.", "The magnetic order is undecided, since the lowest states are too close to rank with confidence."]}, "run_times": {"this_property": ["VASP, r²SCAN ground state with its core levels, 2 runs: 15 s (1 atom, 24×24×24 k-mesh) and 14 min (8 atoms, 720 k-points, spin-polarised) on 16 vCPUs (AMD EPYC).", "VASP, r²SCAN ΔSCF core-level binding energy from a ground state and a core-hole run, 2 runs: 4.9 min (27 atoms, 4×4×4 k-mesh) and 23 min (48 atoms, 36 k-points, spin-polarised) on 16 vCPUs.", "Together these used 11 vCPU-hours.", "Its runs, timed or not, include those on its reference."]}}